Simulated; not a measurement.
{"formula": "Tl3PaSn2S6", "space_group": "C2/m", "property": "effective masses", "method": {"name": "r²SCAN+rVV10 without spin–orbit coupling or phonons, as the bare bands' conductivity masses, averaged over each edge's carriers at 300 K", "program": "The DFT code and BoltzTraP2 26.3.1"}, "notes": ["A carrier's mass is the harmonic mean over directions.", "The distance to the next band is the least at one k-point, among the states within 0.1 eV of the edge.", "A density-of-states mass gives the effective density of states at 300 K, and can lie under the conductivity mass where a band isn't parabolic.", "In reality an actinide's 5f bands are much changed by spin–orbit coupling and by correlation, which are left out, so the figures for any edge that is made of them are only a rough guide.", "Coordinates of k are in the reciprocal axes of the conventional cell.", "The remaining notes are on the crystal's structure and ground state.", "Few compounds of Pa have been made, so a missing competing phase is likelier than usual.", "The gap in r²SCAN+rVV10 is typically 20 to 30% too narrow, by our tests.", "With spin–orbit coupling a gap in r²SCAN+rVV10 is usually too narrow, so it needn't be nearer the real one than the gap without."], "caution": "Some of these results are doubtful; see the notes after them.", "values": {"electron_mass_mₑ": 16, "electron_masses_by_direction_mₑ": {"at 3° from [101]": 9.5, "at 6° from [10−1]": 23, "along b": 24}, "electron_density_of_states_mass_mₑ": 8.0, "effective_density_of_conduction_states_at_300_K_per_cm3": 5.6e+20, "conduction_bottom_at": "zone-boundary point k = (0.5, 0.5, −0.5)", "distance_to_the_next_conduction_band_eV": 0.07, "hole_mass_mₑ": 0.76, "hole_masses_by_direction_mₑ": {"along b": 0.49, "at 14° from a": 0.74, "at 14° from the normal to the ab plane": 1.9}, "hole_density_of_states_mass_mₑ": 2.5, "effective_density_of_valence_states_at_300_K_per_cm3": 9.8e+19, "valence_top_at": "near k = (0.39, 0.39, 0.21)", "distance_to_the_next_valence_band_eV": 0.13}, "structure": {"cell": {"a": 7.205, "b": 12.347, "c": 7.585, "beta": 107.84}, "sites": [["Tl", "2a", 0, 0, 0], ["Tl", "4g", 0, 0.3284, 0], ["Pa", "2d", 0, 0.5, 0.5], ["Sn", "4h", 0, 0.1672, 0.5], ["S", "4i", 0.2635, 0, 0.7109], ["S", "8j", 0.2201, 0.3446, 0.7]], "relaxed_in": "r²SCAN+rVV10", "starting_structure": "a calculated one from the Alexandria database"}, "ground_state": {"method": "r²SCAN+rVV10", "program": "dft", "energy_above_hull_meV_per_atom": 0, "magnetic_order": "none"}, "notes_on_the_results": {"on_the_method": {"known_error": "We have no test on bands as narrow as its electrons', whose masses depend strongly on the functional, and whose real carriers often hop as small polarons."}}, "run_times": {"this_property": ["r²SCAN+rVV10 single point with band energies, 6 runs (12 atoms, 30 k-points): from 5 s (bands at 55 k-points) to 46 s (bands at 320 k-points) on 16 vCPUs, summing to 2.6 min.", "r²SCAN+rVV10 single point with band energies (12 atoms, 30 k-points, bands at 1 k-point): 15 s on 4 vCPUs (Intel Xeon).", "BoltzTraP2, band interpolation and Boltzmann transport (12 atoms, 7 bands, 722 irreducible k-points): 30 s on 4 vCPUs (AMD EPYC).", "Together these used 45 vCPU-minutes."]}}